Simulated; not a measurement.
{"property": "migration barrier of a dopant or an impurity", "host": "GeO2", "host_structure": "rutile", "guest": "Mo", "defect": "interstitial Mo", "charge": 5, "unpaired_electrons": 1, "choice_of_charge": "A rough first look in r²SCAN tried the charges +6, +5, +4, +3 and +2. This one was taken as the lowest of those over part of the gap. It needn't be the stable one at a given Fermi level.", "definition": "The highest point of the lowest path that was found on which the guest can travel without end in at least one direction, counted from the defect's lowest form (a form is a relaxed local minimum), at a fixed charge and spin. As for diffusion in equilibrium, the path needn't pass through that form, though a guest that starts there has to get out of it first. The guest may take a host atom's site while that atom stays beside it (within 3.3 Å for the lowest form, unless the path has a lower one, and about 4.7 Å on the way, or 0.3 Å more in the larger cell). It leaves out the energy to form the defect, and any trapping at others.", "method": "Plane-wave PAW DFT in our DFT code, on the host's r²SCAN lattice, with the supercell fixed and all atoms free. Forms were relaxed from many starts and joined by climbing-image elastic bands, in r²SCAN at 420 eV, in 96 sites with one mean-value k-point. The search then went on from its low forms and hops in 288 sites with one mean-value k-point. In all it took 105 relaxations and 84 bands in r²SCAN. r²SCAN's barrier is from single points on the deciding structures, at 520 eV with 2×2×2 k-points. HSE06's adds to each of those the change from r²SCAN to HSE06 in the 96-site cell, where both relaxed the forms and the bands. HSE06 had no search of its own. The number of unpaired electrons was held, and a path on which it changes could be lower. A charged cell has a uniform background, and no correction, which would nearly cancel in a barrier. There is no zero-point, thermal, spin–orbit or added dispersion term.", "known_errors": "Against measured barriers of interstitials, r²SCAN missed 13 in covalent semiconductors, mostly silicon, by 0.11 eV on average (at worst 0.75 too low); 5 of H, Li and He in TiO₂, SnO₂ and In₂O₃ by 0.42 eV on average (at worst 1.15 too low); and 10 loosely measured ones, most in nitrides, by 0.43 eV on average (at worst 1.15 too low). HSE06 did about as well. None was of a halogen or in HfO₂, ZrO₂ or Al₂O₃, and a measured barrier can include trapping or be along a harder direction. The search can miss a lower form or path. A second one, with other random starts and twice the effort, moved 3 of 97 barriers by over 0.1 eV. VASP, on the same structures, came within 0.02 eV of 18 r²SCAN barriers of closed-shell defects in hosts with a gap, on average, and 0.11 at worst.", "doubts": ["Some of these results are doubtful; see the notes after them."], "migration_barrier_eV": {"r2SCAN": 2.56, "HSE06": 2.52}, "r2SCAN_barrier_is_for_travel": "along [0 1 0]", "directions": {"about": "These are r²SCAN's as relaxed, and those by extent count from form A. Directions and planes are in the conventional cell, and stand for their equivalents, which together may span more dimensions than one path does. All but the lowest had a lighter search, and so are upper bounds.", "r2SCAN_barriers_by_extent_of_travel_eV": {"along [0 1 0]": 2.56, "within the (0 0 1) plane": 2.68, "in all three dimensions": 2.94}, "if_it_never_rests_on_a_host_site": {"r2SCAN_barrier_eV": 1.67, "from_a_form_whose_r2SCAN_energy_is_eV": 1.26, "which_is": "Mo 0.7 Å from a site of Ge, with a displaced Ge atom 2.8 Å from it. Nearest to the guest are 3 O at 1.82 to 1.84 Å and 2 O at 2.17 Å."}}, "path": {"about": "Structures and energies here are r²SCAN's as relaxed, before the final single points, and energies count from form A. A letter stands for all of a form's copies by symmetry, and a hop may be taken either way. Up to five of the lowest forms are listed, with those on the path. Other atoms than those named may lie well off their sites.", "forms": {"A": {"r2SCAN_energy_eV": 0.0, "is": "Mo on a site of Ge, with a displaced Ge atom 3.4 Å from it. Nearest to the guest are 6 O at 1.92 to 2.01 Å."}, "B": {"r2SCAN_energy_eV": 0.44, "is": "Mo on a site of Ge, with a displaced Ge atom 3.7 Å from it. Nearest to the guest are 6 O at 1.88 to 2.09 Å."}, "C": {"r2SCAN_energy_eV": 0.98, "is": "Mo on a site of Ge, with a displaced Ge atom 2.9 Å from it. Nearest to the guest are 6 O at 1.81 to 2.13 Å."}, "D": {"r2SCAN_energy_eV": 1.26, "is": "Mo 0.7 Å from a site of Ge, with a displaced Ge atom 2.8 Å from it. Nearest to the guest are 3 O at 1.82 to 1.84 Å and 2 O at 2.17 Å."}, "E": {"r2SCAN_energy_eV": 1.56, "is": "Mo between the sites. Nearest to the guest are 4 O at 1.77 to 1.94 Å and 1 O at 2.15 Å."}, "F": {"r2SCAN_energy_eV": 1.6, "is": "Mo between the sites, with a displaced Ge atom 3.4 Å from it. Nearest to the guest are 4 O at 1.83 to 1.95 Å and 2 O at 2.26 Å."}, "G": {"r2SCAN_energy_eV": 2.3, "is": "Mo between the sites. Nearest to the guest are 6 O at 1.89 to 1.98 Å."}, "H": {"r2SCAN_energy_eV": 2.94, "is": "Mo between the sites. Nearest to the guest are 6 O at 1.85 to 2.01 Å."}}, "hops": [{"hop": 1, "between": ["D", "C"], "largest_moves": "Ge by 1.5 Å and Mo by 0.4 Å", "r2SCAN_energies_along_it_eV": [1.26, 1.56, 1.96, 1.74, 1.17, 0.98]}, {"hop": 2, "between": ["E", "D"], "largest_moves": "Mo by 1.1 Å", "r2SCAN_energies_along_it_eV": [1.56, 1.72, 1.99, 1.51, 1.26]}, {"hop": 3, "between": ["F", "G"], "largest_moves": "Ge by 1.2 Å and Mo by 0.5 Å", "r2SCAN_energies_along_it_eV": [1.6, 1.66, 2.56, 2.36, 2.3], "is_the_highest": true}, {"hop": 4, "between": ["B", "C"], "largest_moves": "Ge by 1.4 Å", "r2SCAN_energies_along_it_eV": [0.44, 0.88, 1.34, 1.14, 0.98]}, {"hop": 5, "between": ["A", "B"], "largest_moves": "Ge by 1.3 Å", "r2SCAN_energies_along_it_eV": [0.0, 0.16, 0.78, 0.56, 0.44]}], "a_sequence_of_hops_that_repeats": [1, 2, 3, 3, 2, 1, 4, 5, 5, 4], "at_the_highest_saddle": "Nearest to the guest are 6 O at 1.81 to 2.18 Å."}, "r2SCAN_as_relaxed_by_sites_in_the_supercell_eV": {"96": 2.06, "288": 2.56, "96, for the larger cell's form and saddle": 2.94}, "structures": {"about": "The cells are the host's r²SCAN ones. The atoms are those within 4.5 Å of the guest, in Å from it, as r²SCAN relaxed them. The saddle needn't lie beside the lowest form.", "space_group": "P4_2/mnm (136)", "conventional_cell_ang": [[4.41, 0.0, 0.0], [0.0, 4.41, 0.0], [0.0, 0.0, 2.87]], "supercell_ang": [[8.821, 8.821, 8.609], [8.821, -8.821, -8.609], [-8.821, 8.821, -8.609]], "lowest_form": ["Mo 0.00 0.00 0.00", "O -0.86 0.86 1.48", "O 0.86 -0.86 1.48", "O 1.39 1.33 -0.05", "O -1.39 -1.33 -0.05", "O -0.89 1.00 -1.50", "O 0.89 -1.00 -1.50", "Ge 0.00 0.00 2.95", "O -3.09 1.31 0.05", "O 3.09 -1.31 0.05", "O -1.41 3.06 0.01", "O 1.41 -3.06 0.01", "Ge 0.14 -1.72 -2.94", "Ge -0.13 1.73 -2.94", "O 1.35 1.33 2.87", "O -1.34 -1.33 2.87", "Ge 2.23 2.22 1.48", "Ge -2.23 -2.22 1.48", "O 1.54 1.31 -2.84", "O -1.54 -1.31 -2.84", "Ge -2.25 2.24 1.48", "Ge 2.25 -2.24 1.48", "Ge -2.41 2.23 -1.36", "Ge 2.41 -2.23 -1.35", "Ge 2.40 2.27 -1.41", "Ge -2.40 -2.27 -1.41", "O 0.80 3.44 -1.49", "O -0.80 -3.44 -1.49", "O 0.84 3.50 1.42", "O -0.84 -3.50 1.42", "O -3.55 -0.87 1.44", "O 3.55 0.87 1.44", "O -3.61 -0.86 -1.42", "O 3.61 0.86 -1.42", "O 3.08 3.10 0.04", "O -3.08 -3.10 0.04", "Ge -0.02 4.39 0.02", "Ge 0.02 -4.39 0.02", "O 1.38 -3.03 -2.87", "O -1.38 3.03 -2.87", "O -1.35 3.05 2.89", "O 1.35 -3.05 2.89", "O -3.05 1.34 2.89", "O 3.05 -1.34 2.89", "O -3.14 1.36 -2.86", "O 3.14 -1.37 -2.86", "Ge -4.48 -0.03 0.04", "Ge 4.48 0.03 0.04"], "highest_saddle": ["Mo 0.00 0.00 0.00", "O -1.03 0.72 -1.31", "O -0.68 -1.74 0.11", "O 1.18 1.50 0.14", "O -0.93 0.77 1.51", "O 1.34 -0.89 -1.27", "O 1.39 -0.85 1.45", "Ge 0.30 2.46 -1.38", "Ge 0.26 2.37 1.61", "Ge 0.23 -2.54 -1.37", "Ge 0.25 -2.50 1.59", "O -0.64 3.06 0.10", "O -0.70 -1.52 -2.73", "O 1.06 1.35 -2.71", "Ge 3.28 0.10 0.13", "O -2.89 -1.02 -1.37", "O -0.66 -1.50 2.93", "O -2.86 -1.01 1.57", "Ge -2.00 -0.13 -2.78", "O 1.13 -3.24 0.11", "O 1.09 1.35 2.97", "Ge -3.47 -0.30 0.11", "Ge -1.94 -0.08 2.95", "O -3.30 1.41 0.10", "Ge 2.33 -0.10 -2.75", "O 3.23 0.85 -1.42", "O 3.25 0.87 1.66", "Ge 2.31 -0.10 2.97", "O 3.76 -1.54 0.11", "O -1.14 -3.75 -1.33", "O -0.68 3.04 -2.77", "O 1.64 3.61 -1.33", "O -1.13 -3.75 1.55", "O 1.60 3.59 1.55", "O -0.67 3.04 3.01", "O -1.12 0.75 -4.16", "O 1.10 -3.19 -2.80", "O -3.30 1.28 -2.70"]}, "notes_on_the_results": {"doubts": ["r²SCAN's barrier changed by +0.49 eV from the smaller supercell to the larger, so it may not be converged in the cell's size."]}, "warnings_in_any_run_including_those_set_aside": {"cutoff_below_recommended": "The cutoff of 420 eV is below the recommended 500 eV.", "changed_spin": "The magnetic moment of an atom or the cell changed by 0.1 Bohr magnetons between two SCF runs.", "changed_orbitals": "An atom's p, d or f electrons moved to other orbitals or atoms between two SCF runs.", "lost_moment": "An atom or the cell lost its initial magnetic moment.", "changed_order": "The magnetic order differs from the initial order or from that of an earlier SCF run.", "neb_electronic_states": "The barrier may be based on energies from two different electronic states.", "neb_end_point": "The first end point is at least 0.032 eV higher than another geometry on the same side of the energy maximum, so the barrier from this end point is underestimated."}, "run_times": ["a first look at one charge, with several r²SCAN relaxations side by side, in our DFT code (97 atoms): 457 s on 16 vCPUs (AMD EPYC).", "a stretch of the search, which is many r²SCAN relaxations and elastic bands, in our DFT code, 3 runs (97 atoms): 5,673 to 7,207 s each on 16 vCPUs (AMD EPYC).", "r²SCAN single point, in our DFT code, 2 runs (97 atoms): 19 to 23 s each on 16 vCPUs (AMD EPYC).", "a stretch of the search, which is many r²SCAN relaxations and elastic bands, in our DFT code, 4 runs (289 atoms): 2,150 to 7,105 s each on 32 vCPUs (AMD EPYC).", "r²SCAN single point, at the higher cutoff and on the finer mesh, in our DFT code, 2 runs (289 atoms): 820 to 872 s each on 16 vCPUs (AMD EPYC).", "relaxations in r²SCAN and then in HSE06, in our DFT code (97 atoms): 297 s on 16 vCPUs (AMD EPYC).", "elastic bands in r²SCAN and then in HSE06, with their ends' relaxations, in our DFT code (97 atoms): 1,198 s on 16 vCPUs (AMD EPYC).", "HSE06 single point, in our DFT code (97 atoms): 182 s on 16 vCPUs (AMD EPYC)."]}